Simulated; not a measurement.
{"formula": "Y2Zn2Al", "space_group": "Cmmm", "property": "optical response and colour of a metal", "method": {"name": "r²SCAN", "program": "dft", "known_error": "In our tests on 21 metals, its reflectance near 633 nm missed the measured one by 4 percentage points in the median, but by 19 to 28 in copper, TiN and AuAl₂, and in an earlier test by 38 in VN."}, "notes": ["The spectrum is that of independent particles, without local fields or spin–orbit coupling. The free electrons' damping isn't calculated, but taken as 0.1 eV. The transitions between bands are smeared by 0.1 eV, and their lifetimes, which would smooth peaks and dips, are left out.", "A reflectance is a flat surface's at normal incidence, and the colour is that of its mirror reflection in daylight. They and ε are means over polarisations. The film is free-standing and has that mean ε, and the sunlight is AM1.5G. The sphere is far smaller than the wavelength, and a value for a range is a mean over photon energy. The dip is the lowest clear local minimum from 390 to 750 nm, and its place is only rough.", "The lowest plasmon is taken as the first energy at which ε₁ rises through zero with an ε₂ under 2, or under 5 if that zero is sharp. The strongest peak of energy loss can lie far higher. Over 8 eV ε₁ often grazes zero, so the plasmon can be many eV wide, and another zero could have counted. Its energy hasn't been tested against measurement."], "values": {"unscreened_plasma_energy_of_free_electrons_eV": 4.33, "least_unscreened_plasma_energy_over_polarisations_eV": 3.4, "polarisation_of_plasmon_and_onset": "along c", "lowest_plasmon_eV": 13.38, "interband_onset_eV": null, "reflectance_percent": {"450 nm": 50, "550 nm": 45, "633 nm": 50, "650 nm": 52}, "permittivity_at_633_nm": {"ε1": -2.4, "ε2": 13}, "dip_in_reflectance": {"wavelength_nm": 540, "reflectance_percent": 45}, "interband_ε2": {"0.5 eV": 66, "0.75 eV": 39, "1 eV": 22, "1.25 eV": 16, "1.5 eV": 18, "2 eV": 12, "3 eV": 12, "5 eV": 7.4}, "plasmonic_quality_−ε1/ε2_at_633_nm": 0.19, "colour_CIELAB": {"L*": 74, "a*": 4, "b*": -3, "C*": 5}, "sunlight_absorbed_by_an_opaque_piece_percent": 42, "daylight_through_a_10_nm_film_percent": 33, "width_of_hyperbolic_range_eV": 0.0, "absorption_of_a_small_sphere_in_water_um2_per_um3": {"400 to 700 nm": 19, "700 to 1350 nm": 7.2}, "mean_interband_ε2_from_800_to_2500_nm": 29}, "structure": {"cell": {"a": 4.351, "b": 13.773, "c": 3.56}, "sites": [["Y", "4i", 0, 0.1213, 0], ["Zn", "4j", 0, 0.2992, 0.5], ["Al", "2c", 0.5, 0, 0.5]], "relaxed_in": "r²SCAN", "starting_structure": "a calculated one from the Alexandria database"}, "ground_state": {"method": "r²SCAN", "program": "dft", "energy_above_hull_meV_per_atom": 35, "magnetic_order": "none"}, "notes_on_the_results": {"notes": ["The free electrons' plasma energy is 4.33 eV (3.4 along a, 4.6 along b and 4.9 along c). The plasmon is given for light polarised along c, where the crystal conducts best. That polarisation's ε₁ first rises through zero at 1.96 eV, but with an ε₂ of 11 that is too damped to count as a plasmon. The lowest zero that is sharp, or has little loss, is the plasmon at 13.38 eV.", "For light polarised along c, the ε₂ of the transitions between bands is already over 1 at 0.3 eV, the lowest energy that is looked at, so no onset is given. A clear window, in which it stays under 1 just above the plasmon, is looked for only where the plasmon lies under 5 eV.", "At 633 nm, by axis, ε is −3.1 + 12i along a, −4.1 + 15i along b and 0.09 + 11i along c. Depending on the polarisation, it reflects 51% along a, 55% along b and 43% along c, a contrast of 12 points.", "The absorption of a small sphere of it in water has no strong, clear peak between 0.5 and 5 eV, but rises to 74 μm² per μm³ by 5 eV. The sphere's plasmon needs ε₁ near −3.5 and a small ε₂.", "From 3.60 eV to 4.35 eV, ε₁ is negative for one polarisation and positive for another, and that is the widest of several such stretches. But to count as hyperbolic it has to be larger in size than ε₂ in both, and no such range is 0.05 eV wide. Within that stretch it comes nearest at 4.00 eV, where ε is 1.9 + 8.6i along a, −3.3 + 11i along b and −1.7 + 8.8i along c."]}, "run_times": {"this_property": ["r²SCAN single point with independent-particle optics (5 atoms, 576 k-points, 288-point k-mesh for the optics, 67 bands, k·p interpolation between the k-points): 41 s on 4 vCPUs (Intel Xeon)."]}}